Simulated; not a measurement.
{"formula": "ScInGa2", "space_group": "P4/mmm", "property": "electric field gradients and quadrupole couplings", "method": {"name": "r²SCAN", "program": "dft", "known_error": "In our tests on 74 crystals, 83 quadrupole couplings of various elements lay typically 10% from the measured ones, and within 25% four times in five, though small ones can be far off."}, "notes": ["The gradients are for atoms at rest. Vzz is the tensor's principal value of largest size. A coupling is the size of eQVzz/h, for the isotope's tabulated quadrupole moment Q (Stone, IAEA, INDC(NDS)-0833, 2021).", "Spin–orbit coupling is left out, which can move the gradients at and beside In. In our tests it moved some heavy elements' by next to nothing, and Bi's in Bi₂Se₃ by over half."], "caution": "Some of these results are doubtful; see the notes after them.", "structure": {"cell": {"a": 4.282, "c": 4.122}, "sites": [["Sc", "1a", 0, 0, 0], ["In", "1c", 0.5, 0.5, 0], ["Ga", "2e", 0, 0.5, 0.5]], "relaxed_in": "r²SCAN", "starting_structure": "a calculated one from the Alexandria database"}, "values": {"sites": {"Sc": {"Vzz_1e21_V_per_m2": -0.48, "asymmetry": 0.0, "isotope": "45Sc", "quadrupole_coupling_size_MHz": 2.56, "highest_NQR_line_MHz": 0.548}, "In": {"Vzz_1e21_V_per_m2": 9.83, "asymmetry": 0.0, "isotope": "115In", "quadrupole_coupling_size_MHz": 184, "highest_NQR_line_MHz": 30.6}, "Ga": {"Vzz_1e21_V_per_m2": 6.74, "asymmetry": 0.28, "Vzz_axis": "at right angles to c", "isotope": "69Ga", "quadrupole_coupling_size_MHz": 27.9, "highest_NQR_line_MHz": 14.1}}}, "ground_state": {"method": "r²SCAN", "program": "dft", "energy_above_hull_meV_per_atom": 38, "magnetic_order": "none"}, "notes_on_the_results": {"notes": ["By Löwdin's projections, Ga's p orbital along the axis of Vzz holds 0.60 electrons, and the two across it 0.78 each on average. These counts move charge from anions to cations, so they compare only between sites with like neighbours, and to about 0.03 electron. In our tests an imbalance of under 0.2 electron followed the gradient poorly.", "At Sc and In, a coarser mesh of k-points may change the gradient by up to a quarter, or by 0.04 × 10²¹ V/m² where it is small."]}, "run_times": {"this_property": ["r²SCAN single point with electric field gradients (4 atoms, 12,996 k-points): 12 s on 16 vCPUs (AMD EPYC).", "r²SCAN single point with electric field gradients (4 atoms, 5,096 k-points): 14 s on 4 vCPUs (AMD EPYC).", "r²SCAN single point (4 atoms, 2,662 k-points): 12 s on 4 vCPUs (AMD EPYC).", "Together these used 4.9 vCPU-minutes."]}}